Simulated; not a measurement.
{"formula": "Sc5Mg4Al", "space_group": "P4/mmm", "property": "Bader charges", "method": {"name": "r²SCAN, with Bader's analysis of the density", "program": "our DFT code", "known_error": "In our tests on over 100 crystals, our DFT code's and VASP's mean charges of an element differed by 0.01 e in the median, and by about 0.3 e at most, in perchlorates, where our DFT code's match a calculation with all the electrons."}, "notes": ["Sites are numbered by element in the order of the structure's list, and are given only where an element's atoms differ by 0.05 e or more.", "A Bader charge is not an oxidation state: in a salt it's usually smaller, and in an alloy it also counts how the atoms share the space.", "Our own script averages the atoms' charges, and gives any maximum of the density on a bond between two like atoms of a non-metal or metalloid to those atoms.", "Electrons between the atoms, as in an electride, count as an atom's unless the density has a maximum there."], "caution": "The crystal's structure or ground state is in some doubt; see the notes after the results.", "structure": {"cell": {"a": 3.522, "c": 18.05}, "sites": [["Sc", "1a", 0, 0, 0], ["Sc", "2g", 0, 0, 0.2059], ["Sc", "2g", 0, 0, 0.4099], ["Mg", "2h", 0.5, 0.5, 0.103], ["Mg", "2h", 0.5, 0.5, 0.3075], ["Al", "1d", 0.5, 0.5, 0.5]], "relaxed_in": "r²SCAN", "starting_structure": "a calculated one from the Alexandria database"}, "values": {"mean_charges_e": {"Sc": 1.0, "Mg": -0.73, "Al": -2.08}, "charges_of_unlike_sites_e": {"Sc1": 0.88, "Sc2": 0.9, "Sc3": 1.16, "Mg1": -0.87, "Mg2": -0.59}, "mean_basin_volumes_Å3": {"Sc": 17.0, "Mg": 26.2, "Al": 34.0}}, "ground_state": {"method": "r²SCAN", "program": "our DFT code", "energy_above_hull_meV_per_atom": 12, "magnetic_order": "ferrimagnetic", "kind_of_order_is_decided_in_this_method": false}, "notes_on_the_results": {"notes": ["The remaining notes are on the crystal's structure and ground state.", "The magnetic order is undecided, since the lowest states are too close to rank with confidence. DFT often gives a metal weak moments that the real one lacks, so this one's may not be real."]}, "run_times": {"this_property": ["Our DFT code, r²SCAN single point with Bader charges (10 atoms, 392 k-points, spin-polarised): 30 s on 16 vCPUs (AMD EPYC)."]}}